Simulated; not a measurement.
{"formula": "Al4B6O15", "space_group": "R3", "property": "vacancy", "of": {"defect": "O vacancy", "site": ["O", "9b", 0.0702, 0.6844, 0.2594], "charge": 0}, "method": {"name": "r²SCAN supercell, relaxed in a fixed cell", "program": "dft", "known_error": "In 25 pure metals the vacancy's energy was 0.3 eV from the measured one on average and up to 1.1 eV off, and O's in twelve oxides 0.8 eV and up to 1.9; no alloy or metallic compound was checked, and of magnetic compounds only two oxides, whose O vacancies were 0.3 and 0.9 eV too high."}, "notes": ["It is in a supercell of 100 atoms that repeats every 10.9 Å.", "In the compound the chemical potential of O is at most its element's, and wherever it is lower, the vacancy costs less by as much.", "Only the neutral defect was calculated, though in a crystal with a gap a charged one may cost less.", "An element's sites are numbered in the order in which the structure lists them.", "The remaining notes are on the crystal's structure and ground state.", "The gap in r²SCAN is typically 20 to 30% too narrow, by our tests."], "values": {"formation_energy_with_its_atom_put_in_its_element_eV": 6.72, "the_same_with_no_atom_moved_eV": 7.25, "element_as": "O₂ molecules", "change_of_net_moment_muB": 0.0}, "structure": {"cell": {"a": 11.44, "c": 6.48}, "sites": [["Al", "3a", 0, 0, 0], ["Al", "9b", 0.0243, 0.7675, 0.0578], ["B", "9b", 0.185, 0.0422, 0.3136], ["B", "9b", 0.1968, 0.1356, 0.6579], ["O", "9b", 0.0578, 0.155, 0.1805], ["O", "9b", 0.0702, 0.6844, 0.2594], ["O", "9b", 0.1549, 0.1176, 0.8594], ["O", "9b", 0.1622, 0.0274, 0.5254], ["O", "9b", 0.1748, 0.7979, 0.8999]], "relaxed_in": "r²SCAN", "starting_structure": "a calculated one from the Materials Project"}, "ground_state": {"method": "r²SCAN", "program": "dft", "energy_above_hull_meV_per_atom": 0, "magnetic_order": "none"}, "notes_on_the_results": {"notes": ["Of the sites that DFT relaxed, the cheapest is O2.", "Relaxing moves the nearest atom, B, by 0.18 Å inwards. The only distance that shortens by 0.4 Å or more, to under 3.6 Å, is Al–B, from 2.83 to 2.39 Å.", "The crystal's gap in r²SCAN is 6.59 eV, and the vacancy leaves 2.0 electrons in it, about 1.9 eV above the valence band.", "A learned potential (PET-OMat) gave DFT its first guesses, and found no other low minimum by pushing the atoms around this vacancy. Also relaxed: O4, 0.01 eV higher (its largest move is B's 0.30 Å, its shortest new contact is B–B at 1.97 Å and its highest filled level lies about 0.8 eV above the valence band); O5, 0.39 eV higher (its largest move is B's 0.21 Å and its highest filled level lies about 1.9 eV above the valence band); O1, 0.47 eV higher (its largest move is B's 0.21 Å and its highest filled level lies about 1.9 eV above the valence band); O3, 0.58 eV higher."]}, "run_times": {"this_property": ["The learned potential PET-OMat, relaxations of a supercell with a vacancy (99 atoms, 5 defect positions): 1.9 min on 16 vCPUs (Intel Xeon).", "r²SCAN relaxation in a fixed cell, 7 runs (9 k-points): from 17 s (99 atoms, 6 steps) to 32 s (99 atoms, 5 steps) on 16 vCPUs, summing to 2.8 min.", "r²SCAN single point, 19 runs (99 atoms): from 11 s (9 k-points) to 51 s (3×3×3 k-mesh) on 16 vCPUs, summing to 8.9 min.", "r²SCAN single point, 2 runs (25 atoms): 22 s (36 k-points) and 30 s (108 k-points) on 4 vCPUs (Intel Xeon).", "Together these used 3.7 vCPU-hours.", "Its runs, timed or not, include those on the perfect crystal, but not any shared ones behind its element's energy."]}}